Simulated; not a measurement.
{"formula": "SrPt4In", "space_group": "F-43m", "property": "orbital make-up of the electronic states", "method": {"name": "r²SCAN, with Löwdin's projections of the states", "program": "our DFT code", "known_error": "In our tests on 61 crystals, our DFT code and VASP agreed within 0.05 eV on a centre and 1 point on a share nine times in ten, but another choice of orbitals often changes a share by 10 to 60% of itself, and typically moves a centre by 0.1 eV, or by 0.3 for an early metal's d and 0.7 for a metal's p."}, "notes": ["Our DFT code projects the states on free atoms' orbitals, made orthogonal by Löwdin's method, and our own script averages over energy, so counts and shares are approximate.", "A shell's centre is the mean energy of the middle 80% of its filled states, over all its element's atoms, and its marks are the means around their 10% and 90% points. Its count includes its share of the bonds, so a formally empty shell has one too.", "Energies are from the Fermi level, and states are counted down to −12 eV, or −17 for In 5s and In 5p. A shell may have gaps between its marks, so its centre is a mean and needn't be a level. Weight in a distant band can pull a mark far out, and the centre too.", "Densities of states are of both spins, and are converged to about 5%, except beside narrow peaks and in dips. Those at the Fermi level are averaged over about 0.1 eV, so beside a steep edge they take in its tail.", "The rest of the states lies in shells that aren't named, such as most elements' outer s, or in no orbital, as between the atoms. Most metals' empty p shells aren't projected on, so their neighbours' counts and shares take in part of that weight.", "The empty d shell of Sr is projected on for the shares, and not for the counts.", "The d shell of Sr is wide enough to take in part of the neighbours' states, so its weight at the Fermi level can be too high.", "These states are calculated without spin–orbit coupling, which would split In 5p and Pt 5d."], "structure": {"cell": {"a": 7.684}, "sites": [["Sr", "4a", 0, 0, 0], ["Pt", "16e", 0.6244, 0.6244, 0.6244], ["In", "4c", 0.25, 0.25, 0.25]], "relaxed_in": "r²SCAN", "starting_structure": "a calculated one from the Alexandria database"}, "values": {"filled_shells": {"Pt 5d": {"electrons_per_atom": 9.1, "centre_eV": -3.03, "lower_mark_eV": -5.3, "upper_mark_eV": -1.0}, "In 5s": {"electrons_per_atom": 1.5, "centre_eV": -4.8, "lower_mark_eV": -7.3, "upper_mark_eV": -0.6}, "In 5p": {"electrons_per_atom": 1.8, "centre_eV": -3.79, "lower_mark_eV": -6.0, "upper_mark_eV": -1.3}}, "states_at_the_fermi_level_per_eV_per_atom": 0.32, "mean_states_per_eV_per_atom_in_ranges_from_the_fermi_level": {"−1.5 to 0 eV": 0.87, "−0.3 to 0 eV": 0.41, "0 to 0.3 eV": 0.29, "0 to 1.5 eV": 0.37}, "shares_at_the_fermi_level_percent": {"Pt 5d": 69, "In 5p": 7, "Sr 4d": 5, "In 5s": 3, "the rest": 16}, "states_at_the_fermi_level_per_eV_per_atom_of_its_element": {"Sr 4d": 0.092, "Pt 5d": 0.33, "In 5s": 0.067, "In 5p": 0.12}}, "ground_state": {"method": "r²SCAN", "program": "our DFT code", "energy_above_hull_meV_per_atom": 49, "magnetic_order": "none"}, "notes_on_the_results": {"notes": ["Within 1.5 eV of the Fermi level the density of states, per eV and atom and averaged over about 0.1 eV, is highest (2.24) at the lower end of that range. Within 1.5 eV of the Fermi level it is lowest (0.27) at +1.40 eV."]}, "run_times": {"this_property": ["Our DFT code, r²SCAN single point with density of states, 2 runs (6 atoms, 8×8×8 k-mesh, 15×15×15 k-mesh for the density of states): 33 to 34 s each on 4 vCPUs (AMD EPYC).", "Of these, the runs added for the analysis of the shells (methods run: r²SCAN) used 2.2 vCPU-minutes.", "Of these, the runs added for the analysis of the Fermi level (methods run: r²SCAN) used 2.3 vCPU-minutes.", "A calculation may also rest on runs that weren't added for it."]}}